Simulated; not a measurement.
{"formula": "CoNi2Pd", "space_group": "P4/mmm", "property": "optical response and colour of a metal", "method": {"name": "r²SCAN", "program": "dft", "known_error": "In our tests on 21 metals, its reflectance near 633 nm missed the measured one by 4 percentage points in the median, but by 19 to 28 in copper, TiN and AuAl₂, and in an earlier test by 38 in VN."}, "notes": ["The spectrum is that of independent particles, without local fields or spin–orbit coupling. The free electrons' damping isn't calculated, but taken as 0.1 eV. The transitions between bands are smeared by 0.1 eV, and their lifetimes, which would smooth peaks and dips, are left out.", "A reflectance is a flat surface's at normal incidence, and the colour is that of its mirror reflection in daylight. They and ε are means over polarisations. The film is free-standing and has that mean ε, and the sunlight is AM1.5G. The sphere is far smaller than the wavelength, and a value for a range is a mean over photon energy.", "These are the figures of the magnetic order that is given, and can change much with that order. The plasma energy and colour can be far off if the moments are false.", "The lowest plasmon is taken as the first energy at which ε₁ rises through zero with an ε₂ under 2, or under 5 if that zero is sharp.", "The remaining notes are on the crystal's structure and ground state.", "r²SCAN puts the magnetic metals Cr, Fe and Co too low in energy beside many of their compounds, so one that has been made can seem unstable, most of all where that element is among its competing phases.", "r²SCAN can give a metal moments that are too large, or that the real one lacks, and can choose the wrong order."], "values": {"unscreened_plasma_energy_of_free_electrons_eV": 6.65, "least_unscreened_plasma_energy_over_polarisations_eV": 6.01, "polarisation_of_plasmon_and_onset": "across c", "lowest_plasmon_eV": null, "interband_onset_eV": null, "reflectance_percent": {"450 nm": 65, "550 nm": 69, "633 nm": 75, "650 nm": 76}, "permittivity_at_633_nm": {"ε1": -19, "ε2": 19}, "interband_ε2": {"0.5 eV": 92, "0.75 eV": 69, "1 eV": 51, "1.25 eV": 37, "1.5 eV": 30, "2 eV": 17, "3 eV": 11, "5 eV": 4.7}, "plasmonic_quality_−ε1/ε2_at_633_nm": 1.0, "colour_CIELAB": {"L*": 87, "a*": 3, "b*": 4, "C*": 5}, "sunlight_absorbed_by_an_opaque_piece_percent": 25, "daylight_through_a_10_nm_film_percent": 23, "width_of_hyperbolic_range_eV": 0.0, "absorption_of_a_small_sphere_in_water_um2_per_um3": {"400 to 700 nm": 14, "700 to 1350 nm": 2.7}, "mean_interband_ε2_from_800_to_2500_nm": 52}, "structure": {"cell": {"a": 2.586, "c": 7.031}, "sites": [["Co", "1a", 0, 0, 0], ["Ni", "2h", 0.5, 0.5, 0.2291], ["Pd", "1b", 0, 0, 0.5]], "relaxed_in": "r²SCAN", "starting_structure": "a calculated one from the Alexandria database"}, "ground_state": {"method": "r²SCAN", "program": "dft", "energy_above_hull_meV_per_atom": 54, "magnetic_order": "ferromagnetic"}, "notes_on_the_results": {"notes": ["The free electrons' plasma energy is 6.65 eV (7.0 across c and 6.0 along c). The plasmon is given for light polarised across c, where the crystal conducts best. That polarisation's ε₁ first rises through zero at 8.56 eV, but with an ε₂ of 2.3 that is too damped to count as a plasmon. With such a loss a zero counts only if its width is under a fifth of its energy, and this one's width is 4.11 eV. That polarisation has no plasmon up to 24 eV.", "For light polarised across c, the ε₂ of the transitions between bands is already over 1 at 0.3 eV, the lowest energy that is looked at, so no onset is given.", "At 633 nm, depending on the polarisation, it reflects 76% across c and 73% along c, a contrast of 3 points.", "The absorption of a small sphere of it in water has no strong, clear peak between 0.5 and 5 eV, but rises to 105 μm² per μm³ by 5 eV. The sphere's plasmon needs ε₁ near −3.5 and a small ε₂."]}, "run_times": {"this_property": ["r²SCAN single point with independent-particle optics (4 atoms, 4,704 k-points, 1,176-point k-mesh for the optics, 75 bands, k·p interpolation between the k-points, spin-polarised): 2.9 min on 4 vCPUs (AMD EPYC)."]}}